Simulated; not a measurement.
{"material": "P6₃/mmc Sm(0001) on P6₃/mcm Zr₅Si₃(10-11)", "family": "joints between two conductors", "design": {"substrate": "Zr5Si3", "film": "Sm", "fit": 1}, "method": "One abrupt interface between two stoichiometric slabs in vacuum, at 0 K, with the film strained to the substrate. Indices are on the axes of each space group's standard setting. Each crystal was relaxed beforehand in r²SCAN+rVV10 in VASP. The learned potential PET-MAD ranked its faces and endings, and with D3 chose the arrangement, and but for magnetic metals and some other magnets set the film's thinning and inner displacements and each slab's far face, which DFT holds as they are. r²SCAN+rVV10 in our DFT code (PAW, 480 eV, dipole correction) relaxed up to 6 Å on each side of the interface, and the same atoms of each slab alone, for up to three pairs of endings. The values are those of the pair with the highest work of separation less the cost of its two cuts, which is the potential's less what the bare slabs gain in DFT.", "check_against_measurements": {"summary": "The works were compared with published values for 30 pairs. The 6 pairs of solid elements, whose values rest on estimated surface energies, were 0.27 J/m² off (root mean square), but the 24 of a metal on a carbide, nitride or boride, mostly measured as liquid drops and then raised by 28% (the median by which the solid metals' calculated surface energies exceed their liquids' measured surface tensions), were 1.3 J/m² too high on average, and their differences hardly beat predicting none (1.15 against 1.26 J/m²). The work functions of 41 faces, nearly all of elements, were 0.31 eV off, and 0.11 eV too low on average. Works between other compounds, and the distance, are unchecked. About a fifth of the library was added after this comparison: most of its magnets, ordered alloys and semimetals, every crystal of over 24 atoms, and those with Pr, Nd or a noble gas.", "properties": {"work of separation": {"bar": "missed, with an error in a change of 1.18 J/m², against a bar of 0.45 and 1.44 for predicting no change", "least_change_taken_as_resolved": "1.45 J/m²"}, "contact potential": {"bar": "missed, with an error in a change of 0.41 eV, against a bar of 0.30 and 0.82 for predicting no change", "least_change_taken_as_resolved": "0.45 eV"}}}, "known_limit": "Where our DFT code holds a lanthanide's 4f shell in the core, it uses pslibrary's PAW files with an added f projector. That projector was set by agreement with VASP, so a repeat in VASP isn't wholly independent.", "warnings": ["The 4f electrons of Sm are held in the core, as for a trivalent atom, by pslibrary's PAW files with an added f projector that was set by agreement with VASP.", "Nothing tests how far the two crystals would react in time, or whether this interface could be grown. Other faces, endings or oxygen contents can give very different values."], "caution": "Some of these results are doubtful; see the notes after them.", "substrate": {"formula": "Zr5Si3", "space_group": "P6_3/mcm", "lattice_lengths_A": [7.985, 7.985, 5.552], "face": "(10-11)", "cells_in_the_ending": 1, "outer_planes_before_relaxing": "ZrSi, ZrSi at 0.5 Å, ZrSi at 0.9 Å, Zr₂ at 1.6 Å", "on_the_relaxed_bare_face": "each element's outermost atom lies at a depth of 0.0 Å for Zr and 0.3 Å for Si", "bare_work_function_eV": 3.49}, "film": {"formula": "Sm", "space_group": "P6_3/mmc", "lattice_lengths_A": [3.631, 3.631, 11.685], "face": "(0001)", "cells_in_the_ending": 1, "outer_planes_before_relaxing": "Sm, Sm at 2.9 Å", "note": "The lattice lengths are the unstrained crystal's, and the bare levels the strained film's.", "bare_work_function_eV": 3.32}, "fit": "12 cells of Sm(0001) on 2 of Zr₅Si₃(10-11), with [5-4-10] along [11-2-3], in 141.6 Å² and 144 atoms; the film is strained by +3.1% and +0.2% in the plane and −1.0% along its normal", "values": {"work_of_separation_J_per_m2": 2.66, "shortest_distance_across_A": 2.84, "contact_potential_eV": -0.16}, "standard_errors": {"work_of_separation_J_per_m2": 0.05, "contact_potential_eV": 0.08, "shortest_distance_across_A": 0.02}, "definitions": {"work_of_separation_J_per_m2": "The energy to part the interface into two relaxed slabs, with the film still strained.", "shortest_distance_across_A": "The shortest distance between an atom of the substrate and one of the film.", "contact_potential_eV": "The film's work function less the substrate's, on the bare faces that join.", "standard_errors": "Rough allowances for tied endings, a field in a slab, charge in r²SCAN's bands or a semimetal's gap on the k-mesh. They aren't statistical, and leave out the method's own error."}, "search": ["the learned potential PET-MAD, with D3's dispersion, relaxed 48 placings of 3 pairs of endings, and has a work of separation of 2.73 J/m² for this one", "Zr₅Si₃ ends, before relaxing and in one cell of its face, in ZrSi, ZrSi at 0.5 Å, ZrSi at 0.9 Å, Zr₂ at 1.6 Å", "Sm ends, before relaxing and in one cell of its face, in Sm, Sm at 2.9 Å", "the potential has no spin, and was given Y in place of Sm"], "other_endings": ["in the same DFT with Zr₅Si₃ ending in Zr₂, ZrSi at 0.7 Å, ZrSi at 1.1 Å, ZrSi at 1.5 Å, which ranks 0.09 J/m² behind: contact potential −0.01 eV and work of separation 2.56 J/m², with a bare work function of 3.33 eV for Zr₅Si₃ and Sm–Si nearest across (its joined cell's furthest atom, of Sm, moved 1.32 Å; less sure, for a rearranged joined cell)", "in the same DFT with Zr₅Si₃ ending in Zr, ZrSi at 0.6 Å, ZrSi at 1.1 Å, ZrSi at 1.5 Å (the cut goes through a plane of Zr₂, and leaves it partly filled, with Zr), which ranks 0.12 J/m² behind: contact potential −0.09 eV and work of separation 2.51 J/m², with a bare work function of 3.41 eV for Zr₅Si₃ and Sm–Zr nearest across (its joined cell's furthest atom, of Sm, moved 1.37 Å; less sure, for a rearranged joined cell)", "another pair of endings ties with the first, in this ranking or in the potential's alone, so its values could have come first"], "bonding": "shortest distance across 2.84 Å (Sm–Zr, the film's atom first); contacts within 1.17 times their covalent radii and 0.7 Å of both atoms' shortest: Sm–Zr 12.7 per nm² at 2.84–3.72 Å, Sm–Si 14.1 per nm² at 2.89–3.51 Å", "structure": {"cell_A": [[-3.993, 8.868, 0.0], [-11.978, -8.868, 0.0], [0.0, 0.0, 35.84]], "symbols": "Zr Zr Si Zr Zr Si Zr Si Zr Zr Si Zr Zr Si Zr Si Zr Zr Si Zr Zr Si Zr Si Zr Zr Si Zr Zr Si Zr Si Zr Zr Si Zr Zr Si Zr Si Zr Zr Si Zr Zr Si Zr Si Zr Zr Si Zr Zr Si Zr Si Zr Zr Si Zr Zr Si Zr Si Zr Zr Si Zr Zr Si Zr Si Zr Zr Si Zr Zr Si Zr Si Zr Zr Si Zr Zr Si Zr Si Zr Zr Si Zr Zr Si Zr Si Sm Sm Sm Sm Sm Sm Sm Sm Sm Sm Sm Sm Sm Sm Sm Sm Sm Sm Sm Sm Sm Sm Sm Sm Sm Sm Sm Sm Sm Sm Sm Sm Sm Sm Sm Sm Sm Sm Sm Sm Sm Sm Sm Sm Sm Sm Sm Sm", "substrate_atoms": 96, "positions_from_the_learned_potential_A": [[-10.99, -0.66, 6.79], [-4.91, 3.72, 6.71], [-2.44, 4.57, 7.19], [-3.95, 6.93, 7.12], [-5.92, 0.68, 7.69], [-0.8, 0.66, 7.6], [-11.95, -5.44, 7.73], [-10.39, -3.12, 7.95], [-12.98, -2.38, 8.67], [-2.97, 2.04, 8.64], [-5.56, 2.82, 9.24], [-4.01, 5.19, 9.38], [-9.94, -1.04, 9.71], [-15.1, -1.01, 9.67], [-11.96, -7.19, 10.07], [-13.53, -4.86, 10.12], [-10.97, -4.14, 10.75], [-5.01, 0.34, 10.81], [-2.43, 1.07, 11.39], [-3.99, 3.42, 11.52], [-14.01, -2.79, 11.87], [-4.88, 6.08, 11.87], [-3.99, 8.75, 12.23], [-6.43, 2.25, 12.35], [-12.99, -5.89, 12.94], [-10.96, -1.42, 12.97], [-13.53, -0.71, 13.56], [-3.99, 1.67, 13.66], [-5.96, 4.38, 14.0], [-3.1, 4.35, 14.03], [-4.01, 7.01, 14.39], [-1.57, 0.52, 14.51], [-6.98, 1.24, 15.06], [-12.99, -3.17, 15.16], [-10.42, -2.48, 15.79], [-11.97, -0.11, 15.85], [-2.05, 2.6, 16.23], [-4.89, 2.65, 16.1], [-3.96, 5.27, 16.54], [-14.44, -1.23, 16.64], [-8.98, -0.57, 17.29], [-11.01, -4.94, 17.26], [-13.62, -4.24, 18.06], [-12.07, -1.89, 18.13], [-6.12, 1.01, 18.08], [-3.24, 0.94, 18.43], [-4.25, 3.56, 18.66], [-9.53, -3.06, 18.69], [-3.01, -0.66, 6.79], [-8.91, -5.15, 6.71], [-6.43, -4.29, 7.19], [-7.94, -1.93, 7.12], [-13.9, 0.68, 7.69], [-8.78, 0.66, 7.6], [-7.96, 3.43, 7.73], [-6.39, 5.75, 7.95], [-4.99, -2.38, 8.67], [-10.95, 2.04, 8.64], [-9.55, -6.05, 9.24], [-8.0, -3.67, 9.38], [-1.96, -1.04, 9.71], [-7.12, -1.01, 9.67], [-7.97, 1.67, 10.07], [-9.53, 4.01, 10.12], [-6.97, 4.73, 10.75], [-13.0, 0.34, 10.81], [-10.42, 1.07, 11.39], [-7.98, -5.44, 11.52], [-6.02, -2.79, 11.87], [-8.87, -2.79, 11.87], [-7.99, -0.12, 12.23], [-10.42, -6.62, 12.35], [-9.0, 2.98, 12.94], [-2.98, -1.42, 12.97], [-5.55, -0.71, 13.57], [-11.97, 1.66, 13.67], [-9.95, -4.53, 14.04], [-7.1, -4.55, 14.04], [-8.0, -1.89, 14.39], [-9.54, 0.47, 14.52], [-10.97, -7.63, 15.06], [-5.01, -3.17, 15.15], [-6.45, 6.44, 15.78], [-4.01, -0.04, 15.85], [-10.01, 2.5, 16.27], [-8.87, -6.25, 16.13], [-7.9, -3.65, 16.57], [-6.44, -1.22, 16.59], [-1.07, -0.43, 17.23], [-7.03, 3.94, 17.08], [-9.51, 4.55, 18.02], [-4.18, -1.84, 18.06], [-13.99, 0.94, 18.13], [-11.12, 0.69, 18.4], [-8.0, -5.55, 18.69], [-5.7, 6.01, 18.51], [-11.44, -1.53, 29.13], [-12.65, 0.22, 26.39], [-10.53, 0.6, 23.56], [-12.72, 0.43, 20.86], [-8.44, 0.69, 29.13], [-9.66, 2.44, 26.39], [-7.5, 2.68, 23.45], [-9.15, 2.13, 19.85], [-8.11, -3.01, 29.13], [-9.32, -1.26, 26.39], [-7.31, -1.09, 23.51], [-9.72, -1.09, 20.73], [-11.77, 2.17, 29.13], [-8.99, -4.95, 26.39], [-6.89, -4.75, 22.99], [-9.81, -4.99, 20.86], [-5.45, 2.91, 29.13], [-6.66, 4.66, 26.39], [-4.59, 5.12, 23.19], [-7.04, 4.52, 20.47], [-5.12, -0.79, 29.13], [-6.33, 0.96, 26.39], [-4.18, 1.12, 23.75], [-6.03, 0.68, 21.03], [-8.78, 4.38, 29.13], [-6.0, -2.73, 26.39], [-4.02, -2.46, 23.42], [-6.84, -2.52, 19.84], [-2.46, 5.12, 29.13], [-3.67, 6.87, 26.39], [-13.56, -1.7, 23.54], [-3.27, 6.86, 19.71], [-2.12, 1.43, 29.13], [-3.34, 3.18, 26.39], [-13.11, -5.42, 23.54], [-3.33, 2.71, 21.17], [-5.78, 6.6, 29.13], [-3.0, -0.52, 26.39], [-0.77, -0.1, 23.35], [-2.62, -0.85, 20.64], [-11.11, -5.22, 29.13], [-12.32, -3.47, 26.39], [-10.27, -3.11, 23.61], [-12.63, -3.52, 20.8], [-14.77, -0.05, 29.13], [-11.99, -7.17, 26.39], [-9.88, -6.83, 23.71], [-12.66, -6.88, 19.61]], "relaxed_positions_A": [[-10.99, -0.66, 6.79], [-4.91, 3.72, 6.71], [-2.44, 4.57, 7.19], [-3.95, 6.93, 7.12], [-5.92, 0.68, 7.69], [-0.8, 0.66, 7.6], [-11.95, -5.44, 7.73], [-10.39, -3.12, 7.95], [-12.98, -2.38, 8.67], [-2.97, 2.04, 8.64], [-5.56, 2.82, 9.24], [-4.01, 5.19, 9.38], [-9.94, -1.04, 9.71], [-15.1, -1.01, 9.67], [-11.96, -7.19, 10.07], [-13.53, -4.86, 10.12], [-10.97, -4.14, 10.75], [-5.01, 0.34, 10.81], [-2.43, 1.07, 11.39], [-3.99, 3.42, 11.52], [-14.01, -2.79, 11.87], [-4.88, 6.08, 11.87], [-3.99, 8.75, 12.23], [-6.43, 2.25, 12.35], [-12.99, -5.89, 12.94], [-10.96, -1.42, 12.97], [-13.54, -0.72, 13.58], [-3.99, 1.67, 13.66], [-5.98, 4.37, 14.02], [-3.1, 4.34, 14.03], [-4.02, 7.02, 14.39], [-1.56, 0.54, 14.5], [-6.98, 1.24, 15.06], [-12.99, -3.18, 15.18], [-10.42, -2.48, 15.82], [-11.97, -0.09, 15.86], [-2.05, 2.6, 16.21], [-4.89, 2.64, 16.13], [-3.95, 5.26, 16.55], [-14.44, -1.21, 16.64], [-8.98, -0.52, 17.28], [-11.01, -4.93, 17.25], [-13.63, -4.26, 18.06], [-12.08, -1.89, 18.13], [-6.04, 0.99, 18.14], [-3.2, 0.94, 18.42], [-4.29, 3.54, 18.74], [-9.56, -3.05, 18.69], [-3.01, -0.66, 6.79], [-8.91, -5.15, 6.71], [-6.43, -4.29, 7.19], [-7.94, -1.93, 7.12], [-13.9, 0.68, 7.69], [-8.78, 0.66, 7.6], [-7.96, 3.43, 7.73], [-6.39, 5.75, 7.95], [-4.99, -2.38, 8.67], [-10.95, 2.04, 8.64], [-9.55, -6.05, 9.24], [-8.0, -3.67, 9.38], [-1.96, -1.04, 9.71], [-7.12, -1.01, 9.67], [-7.97, 1.67, 10.07], [-9.53, 4.01, 10.12], [-6.97, 4.73, 10.75], [-13.0, 0.34, 10.81], [-10.42, 1.07, 11.39], [-7.98, -5.44, 11.52], [-6.02, -2.79, 11.87], [-8.87, -2.79, 11.87], [-7.99, -0.12, 12.23], [-10.42, -6.62, 12.35], [-9.0, 2.98, 12.94], [-2.98, -1.42, 12.97], [-5.55, -0.72, 13.58], [-11.98, 1.66, 13.67], [-9.96, -4.52, 14.05], [-7.1, -4.55, 14.06], [-8.01, -1.88, 14.4], [-9.54, 0.49, 14.52], [-10.97, -7.62, 15.07], [-5.0, -3.18, 15.16], [-6.45, 6.42, 15.83], [-3.99, -0.05, 15.85], [-10.03, 2.53, 16.25], [-8.87, -6.23, 16.14], [-7.89, -3.62, 16.59], [-6.44, -1.2, 16.6], [-1.08, -0.43, 17.19], [-7.02, 3.94, 17.11], [-9.53, 4.53, 18.01], [-4.18, -1.84, 18.06], [-13.93, 0.94, 18.14], [-11.15, 0.71, 18.42], [-8.04, -5.51, 18.76], [-5.71, 5.99, 18.48], [-11.44, -1.5, 29.22], [-12.66, 0.24, 26.47], [-10.56, 0.69, 23.58], [-12.85, 0.4, 20.95], [-8.45, 0.71, 29.22], [-9.66, 2.46, 26.47], [-7.53, 2.76, 23.57], [-9.09, 2.17, 19.83], [-8.12, -2.98, 29.22], [-9.33, -1.23, 26.47], [-7.31, -1.02, 23.63], [-9.77, -1.05, 20.76], [-11.78, 2.19, 29.22], [-8.99, -4.93, 26.47], [-6.9, -4.68, 23.02], [-9.87, -4.98, 20.97], [-5.45, 2.93, 29.22], [-6.67, 4.68, 26.47], [-4.59, 5.16, 23.18], [-7.1, 4.52, 20.54], [-5.12, -0.77, 29.22], [-6.33, 0.98, 26.47], [-4.19, 1.2, 23.86], [-6.05, 0.76, 21.15], [-8.78, 4.41, 29.22], [-6.0, -2.71, 26.47], [-4.03, -2.41, 23.44], [-6.81, -2.45, 19.86], [-2.46, 5.15, 29.22], [-3.67, 6.9, 26.47], [-13.58, -1.66, 23.66], [-3.25, 6.87, 19.72], [-2.13, 1.45, 29.22], [-3.34, 3.2, 26.47], [-13.06, -5.37, 23.65], [-3.22, 2.64, 21.22], [-5.79, 6.62, 29.22], [-3.01, -0.49, 26.47], [-0.78, -0.03, 23.4], [-2.61, -0.88, 20.68], [-11.11, -5.2, 29.22], [-12.32, -3.45, 26.47], [-10.29, -3.04, 23.68], [-12.65, -3.47, 20.87], [-14.77, -0.03, 29.22], [-11.99, -7.15, 26.47], [-9.92, -6.79, 23.79], [-12.61, -6.89, 19.65]], "largest_force_eV_per_A": 0.057}, "notes_on_the_results": {"warnings": ["The joined cell has rearranged, moving an atom of Sm in Sm by 1.2 Å, and another search could end elsewhere."]}, "run_times": ["structure search with the learned potential PET-MAD and D3 (144 atoms): 322 s on 16 vCPUs (AMD EPYC).", "r²SCAN+rVV10 relaxation of a slab in our DFT code, 6 runs (96 to 144 atoms): 82 to 1,352 s each on 16 vCPUs (AMD EPYC, Intel Xeon).", "r²SCAN+rVV10 single point of a slab in our DFT code, 6 runs (96 to 144 atoms): 46 to 432 s each on 16 vCPUs (AMD EPYC, Intel Xeon).", "r²SCAN+rVV10 relaxation of a slab in our DFT code (48 atoms): 287 s on 16 vCPUs (Intel Xeon).", "r²SCAN+rVV10 single point of a slab in our DFT code (48 atoms): 254 s on 16 vCPUs (Intel Xeon)."]}